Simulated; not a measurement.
{"series": "on bare monoclinic ZrO₂(-111): HfL₄ dissociates at its bond to L", "what_changes": "the ligand L", "about": "These values are gathered from the members' own records, and the series may have further members that aren't given here. A pair of members is compared in the methods that have both. The methods disagree on it if two put it in opposite orders, each by more than any stated margin, and it's otherwise too close to tell if one is within that margin. Signs are counted likewise. A percentage is null where the mean size is within the margin. Agreement between methods doesn't show that they're right.", "quantities": [{"quantity": "the saddle's energy from the gas, in eV", "methods_and_checks": ["Plane-wave PAW DFT on slabs in the DFT code, with no zero-point terms. A learned potential proposed the structures, r²SCAN+rVV10 converged them, and any other method is a single point on those. This sort of step missed our check against measurements. Against 2 measured activation energies of water's and methanol's sticking on Si(001), with zero-point terms added, r²SCAN+rVV10 was off by 0.45 eV on average (123% of their mean size), and too low in each. On the same structures the error was 0.27 eV (74%) in HSE06-D3(BJ), 0.33 eV (92%) in rev-vdW-DF2, 0.15 eV (40%) in RPBE. An apparent activation energy of sticking is only a rough measure of the saddle's energy from the gas. No precursor was checked. RPBE has no dispersion term, so can put a state that dispersion binds, as it does a large adsorbed molecule, far too high. The methods' agreement is therefore also counted without it."], "members": [{"member": "Cl", "note": "Its value was withheld."}, {"member": "NEtMe", "note": "Its own record lists a doubt. ", "r²SCAN+rVV10": -2.63, "HSE06-D3(BJ)": -2.95, "rev-vdW-DF2": -2.06, "RPBE": 1.34, "ωB97M-V": -2.89}, {"member": "NMe₂", "note": "Its own record lists a doubt.", "r²SCAN+rVV10": -2.89, "HSE06-D3(BJ)": -3.09, "rev-vdW-DF2": -2.26, "RPBE": 1.1, "ωB97M-V": -3.2}], "agreement": {"margin": 0.03, "all methods but RPBE": {"on_each_member's_sign": {"agree": 2, "disagree": 0}, "on_each_pair's_order": {"agree": 1, "disagree": 0}}, "all methods": {"on_each_member's_sign": {"agree": 0, "disagree": 2}, "on_each_pair's_order": {"agree": 1, "disagree": 0}}, "HSE06-D3(BJ) against r²SCAN+rVV10": {"on_each_member's_sign": {"agree": 2, "disagree": 0}, "on_each_pair's_order": {"agree": 1, "disagree": 0}, "mean_difference": -0.26, "mean_absolute_difference_as_percent_of_the_mean_size": 9.4, "mean_absolute_difference_in_changes_between_members_as_percent_of_their_mean_size": 46.2}, "rev-vdW-DF2 against r²SCAN+rVV10": {"on_each_member's_sign": {"agree": 2, "disagree": 0}, "on_each_pair's_order": {"agree": 1, "disagree": 0}, "mean_difference": 0.6, "mean_absolute_difference_as_percent_of_the_mean_size": 21.7, "mean_absolute_difference_in_changes_between_members_as_percent_of_their_mean_size": 23.1}, "ωB97M-V against r²SCAN+rVV10": {"on_each_member's_sign": {"agree": 2, "disagree": 0}, "on_each_pair's_order": {"agree": 1, "disagree": 0}, "mean_difference": -0.285, "mean_absolute_difference_as_percent_of_the_mean_size": 10.3, "mean_absolute_difference_in_changes_between_members_as_percent_of_their_mean_size": 19.2}, "RPBE against r²SCAN+rVV10": {"on_each_member's_sign": {"agree": 0, "disagree": 2}, "on_each_pair's_order": {"agree": 1, "disagree": 0}, "mean_difference": 3.98, "mean_absolute_difference_as_percent_of_the_mean_size": 144.2, "mean_absolute_difference_in_changes_between_members_as_percent_of_their_mean_size": 7.7}}}, {"quantity": "the adsorption energy, in eV", "methods_and_checks": ["Plane-wave PAW DFT on slabs in the DFT code, with no zero-point terms. A learned potential proposed the structures, r²SCAN+rVV10 converged them, and any other method is a single point on those. This sort of step missed our check against measurements. Against 2 measured activation energies of water's and methanol's sticking on Si(001), with zero-point terms added, r²SCAN+rVV10 was off by 0.45 eV on average (123% of their mean size), and too low in each. On the same structures the error was 0.27 eV (74%) in HSE06-D3(BJ), 0.33 eV (92%) in rev-vdW-DF2, 0.15 eV (40%) in RPBE. An apparent activation energy of sticking is only a rough measure of the saddle's energy from the gas. No precursor was checked. RPBE has no dispersion term, so can put a state that dispersion binds, as it does a large adsorbed molecule, far too high. The methods' agreement is therefore also counted without it."], "members": [{"member": "Cl", "note": "Its own record lists a doubt.", "r²SCAN+rVV10": -3.42, "HSE06-D3(BJ)": -3.71, "rev-vdW-DF2": -2.88, "RPBE": -1.01, "ωB97M-V": -3.7}, {"member": "NEtMe", "note": "Its own record lists a doubt. ", "r²SCAN+rVV10": -3.46, "HSE06-D3(BJ)": -3.8, "rev-vdW-DF2": -2.81, "RPBE": 0.62, "ωB97M-V": -3.88}, {"member": "NMe₂", "note": "Its own record lists a doubt.", "r²SCAN+rVV10": -3.73, "HSE06-D3(BJ)": -3.98, "rev-vdW-DF2": -3.08, "RPBE": 0.0, "ωB97M-V": -4.11}], "agreement": {"margin": 0.03, "all methods but RPBE": {"on_each_member's_sign": {"agree": 3, "disagree": 0}, "on_each_pair's_order": {"agree": 2, "disagree": 1}}, "all methods": {"on_each_member's_sign": {"agree": 1, "disagree": 1, "too_close_to_tell": 1}, "on_each_pair's_order": {"agree": 1, "disagree": 2}}, "HSE06-D3(BJ) against r²SCAN+rVV10": {"on_each_member's_sign": {"agree": 3, "disagree": 0}, "on_each_pair's_order": {"agree": 3, "disagree": 0}, "mean_difference": -0.293, "mean_absolute_difference_as_percent_of_the_mean_size": 8.3, "mean_absolute_difference_in_changes_between_members_as_percent_of_their_mean_size": 29.0}, "rev-vdW-DF2 against r²SCAN+rVV10": {"on_each_member's_sign": {"agree": 3, "disagree": 0}, "on_each_pair's_order": {"agree": 2, "disagree": 1}, "mean_difference": 0.613, "mean_absolute_difference_as_percent_of_the_mean_size": 17.3, "mean_absolute_difference_in_changes_between_members_as_percent_of_their_mean_size": 35.5}, "ωB97M-V against r²SCAN+rVV10": {"on_each_member's_sign": {"agree": 3, "disagree": 0}, "on_each_pair's_order": {"agree": 3, "disagree": 0}, "mean_difference": -0.36, "mean_absolute_difference_as_percent_of_the_mean_size": 10.2, "mean_absolute_difference_in_changes_between_members_as_percent_of_their_mean_size": 45.2}, "RPBE against r²SCAN+rVV10": {"on_each_member's_sign": {"agree": 1, "disagree": 1, "too_close_to_tell": 1}, "on_each_pair's_order": {"agree": 1, "disagree": 2}, "mean_difference": 3.41, "mean_absolute_difference_as_percent_of_the_mean_size": 96.3, "mean_absolute_difference_in_changes_between_members_as_percent_of_their_mean_size": 538.7}}}, {"quantity": "the reaction energy, in eV", "methods_and_checks": ["Plane-wave PAW DFT on slabs in the DFT code, with no zero-point terms. A learned potential proposed the structures, r²SCAN+rVV10 converged them, and any other method is a single point on those. This sort of step missed our check against measurements. Against 2 measured activation energies of water's and methanol's sticking on Si(001), with zero-point terms added, r²SCAN+rVV10 was off by 0.45 eV on average (123% of their mean size), and too low in each. On the same structures the error was 0.27 eV (74%) in HSE06-D3(BJ), 0.33 eV (92%) in rev-vdW-DF2, 0.15 eV (40%) in RPBE. An apparent activation energy of sticking is only a rough measure of the saddle's energy from the gas. No precursor was checked. RPBE has no dispersion term, so can put a state that dispersion binds, as it does a large adsorbed molecule, far too high. The methods' agreement is therefore also counted without it."], "members": [{"member": "Cl", "note": "Its own record lists a doubt.", "r²SCAN+rVV10": -3.41, "HSE06-D3(BJ)": -3.71, "rev-vdW-DF2": -2.9, "RPBE": -1.04, "ωB97M-V": -3.65}, {"member": "NEtMe", "note": "Its own record lists a doubt. ", "r²SCAN+rVV10": -3.85, "HSE06-D3(BJ)": -4.34, "rev-vdW-DF2": -3.21, "RPBE": 0.22, "ωB97M-V": -4.23}, {"member": "NMe₂", "note": "Its own record lists a doubt.", "r²SCAN+rVV10": -4.01, "HSE06-D3(BJ)": -4.36, "rev-vdW-DF2": -3.37, "RPBE": -0.4, "ωB97M-V": -4.33}], "agreement": {"margin": 0.03, "all methods but RPBE": {"on_each_member's_sign": {"agree": 3, "disagree": 0}, "on_each_pair's_order": {"agree": 2, "disagree": 0, "too_close_to_tell": 1}}, "all methods": {"on_each_member's_sign": {"agree": 2, "disagree": 1}, "on_each_pair's_order": {"agree": 0, "disagree": 2, "too_close_to_tell": 1}}, "HSE06-D3(BJ) against r²SCAN+rVV10": {"on_each_member's_sign": {"agree": 3, "disagree": 0}, "on_each_pair's_order": {"agree": 2, "disagree": 0, "too_close_to_tell": 1}, "mean_difference": -0.38, "mean_absolute_difference_as_percent_of_the_mean_size": 10.1, "mean_absolute_difference_in_changes_between_members_as_percent_of_their_mean_size": 31.7}, "rev-vdW-DF2 against r²SCAN+rVV10": {"on_each_member's_sign": {"agree": 3, "disagree": 0}, "on_each_pair's_order": {"agree": 3, "disagree": 0}, "mean_difference": 0.597, "mean_absolute_difference_as_percent_of_the_mean_size": 15.9, "mean_absolute_difference_in_changes_between_members_as_percent_of_their_mean_size": 21.7}, "ωB97M-V against r²SCAN+rVV10": {"on_each_member's_sign": {"agree": 3, "disagree": 0}, "on_each_pair's_order": {"agree": 3, "disagree": 0}, "mean_difference": -0.313, "mean_absolute_difference_as_percent_of_the_mean_size": 8.3, "mean_absolute_difference_in_changes_between_members_as_percent_of_their_mean_size": 23.3}, "RPBE against r²SCAN+rVV10": {"on_each_member's_sign": {"agree": 2, "disagree": 1}, "on_each_pair's_order": {"agree": 1, "disagree": 2}, "mean_difference": 3.35, "mean_absolute_difference_as_percent_of_the_mean_size": 89.2, "mean_absolute_difference_in_changes_between_members_as_percent_of_their_mean_size": 283.3}}}]}